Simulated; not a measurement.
{"formula": "C14H12Br2N2Pb", "space_group": "C2/c", "property": "band gap under pressure", "method": {"name": "r²SCAN+rVV10, from cells of slightly less and more volume with the shape and atoms relaxed, at 0 K", "program": "dft", "known_error": "In our tests of r²SCAN on nine mostly stiff crystals without moments, the gap's dE/d ln V was on average 1.0 eV from the measured one and its dE/dP 7 meV per GPa, though a soft crystal's error per GPa can be many times that."}, "notes": ["Its molecules, chains or layers are only weakly bound to one another, so the modulus, and any slope per GPa, is rough.", "The slopes leave out spin–orbit coupling, which can change them.", "The remaining notes are on the crystal's structure and ground state.", "Without spin–orbit coupling, the gap in r²SCAN+rVV10 of a halide of Tl or Pb is typically about 10% too narrow."], "caution": "Some of these results are doubtful; see the notes after them.", "structure": {"cell": {"a": 18.431, "b": 11.809, "c": 7.31, "beta": 111.96}, "sites": [["N", "8f", 0.0743, 0.2886, 0.3972], ["H", "8f", 0.0653, 0.3234, 0.8829], ["H", "8f", 0.1588, 0.137, 0.7072], ["H", "8f", 0.178, 0.4288, 0.1065], ["H", "8f", 0.1772, 0.12, 0.4886], ["H", "8f", 0.2426, 0.3864, 0.7334], ["H", "8f", 0.2464, 0.191, 0.694], ["Pb", "4e", 0, 0.1024, 0.25], ["C", "8f", 0.036, 0.4024, 0.8228], ["C", "8f", 0.0383, 0.3883, 0.3268], ["C", "8f", 0.0743, 0.4937, 0.3995], ["C", "8f", 0.1455, 0.2887, 0.5381], ["C", "8f", 0.1492, 0.4916, 0.5489], ["C", "8f", 0.1842, 0.1779, 0.6105], ["C", "8f", 0.1846, 0.3901, 0.6186], ["Br", "8f", 0.0997, 0.106, 0.009]], "relaxed_in": "r²SCAN+rVV10", "starting_structure": "a measured one from the Crystallography Open Database"}, "values": {"gap_slope_with_pressure_meV_per_GPa": -53.2, "gap_slope_with_log_volume_eV": 0.7, "least_direct_gap_slope_with_log_volume_eV": 0.68, "hydrostatic_bulk_modulus_GPa": 13.1}, "ground_state": {"method": "r²SCAN+rVV10", "program": "dft", "energy_above_hull_meV_per_atom": 142, "band_gap_eV": 2.44, "band_gap_with_spin_orbit_eV": 2.38, "magnetic_order": "none"}, "notes_on_the_results": {"notes": ["With 2% less and more volume (steps of 0.02 in ln V), and the shape and atoms relaxed, the pressure changes by +0.28 and −0.24 GPa, which is a bulk modulus of 13.1 GPa. Each 1% of volume changes a by 0.11%, b by 0.14% and c by 0.75%, and the angles too.", "The r²SCAN+rVV10 gap changes by −15 meV when squeezed and by +13 meV when stretched, so dE/d ln V is 0.70 eV and dE/dP is −53.2 meV per GPa.", "The gap stays direct, so the least direct gap has nearly the same slope.", "Its elastic constants didn't settle whether the structure is mechanically stable, and these results are for it with its symmetry kept.", "A slope of under 1 eV in the volume is within the method's error, so even its sign is unsure."]}, "run_times": {"this_property": ["r²SCAN+rVV10 relaxation in a fixed cell, 9 runs (62 atoms, 60 k-points): from 23 s (1 step) to 72 s (8 steps) on 16 vCPUs (AMD EPYC), summing to 7.4 min.", "r²SCAN+rVV10 single point with band energies, 3 runs (62 atoms, 12 k-points): from 16 s (bands at 26 k-points) to 19 s (bands at 25 k-points) on 16 vCPUs (AMD EPYC), summing to 52 s.", "Together these used 2.2 vCPU-hours."]}}